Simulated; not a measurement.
{"formula": "MnAs2Se4", "space_group": "C2/m", "property": "relaxed structure and formation energy", "method": {"name": "r²SCAN+rVV10", "program": "dft", "known_error": "On crystals of molecules or chains in our tests, it missed measured formation enthalpies by 0.07 eV per atom and volumes by 3% on average. Its competing phases and elements may have used any of our builds. Put on one zero, their energies agreed within 0.13 meV per atom in nine of ten, but about one magnetic run in fifty ended in another state."}, "notes": ["A learned potential took the relaxation's first steps, and DFT finished it. No distortion of lower symmetry was looked for, except any that an order of spins or orbitals brings, so the crystal may be unstable against one.", "The hull is built from a list of measured and predicted phases of these elements, in the same method. Most of those were relaxed by a learned potential and then loosely by DFT, which in a few left the potential's cell as it was.", "In our tests the cohesive energies of 22 transition metals missed by 0.4 eV per atom on average, and a compound carries its elements' errors in proportion.", "A label such as Mn1 counts that element's sites, in the structure's order.", "The formation energy is relative to antiferromagnetic δ-Mn (lower in r²SCAN+rVV10 than its usual form), grey As and trigonal Se.", "Our list of phases has no other structure of this formula, so none was compared.", "A non-collinear magnetic order, of which none was calculated, may be lower.", "Its gap is called direct or indirect in the zone of the magnetic cell, which is twice as large as the crystal's primitive cell and folds its bands.", "Without a U, the gap in r²SCAN+rVV10 of a compound with moments on an open d shell can be several times too narrow.", "r²SCAN+rVV10 can choose the wrong magnetic order, or give one to a crystal that really has none."], "values": {"formation_energy_eV_per_atom": -0.345, "energy_above_hull_meV_per_atom": 19, "cohesive_energy_eV_per_atom": 3.26, "band_gap_eV": 0.69, "gap_is_direct": false, "least_direct_gap_eV": 0.76, "density_g_per_cm3": 5.21, "volume_Å3_per_atom": 23.71, "magnetic_order": "antiferromagnetic", "kind_of_order_is_decided_in_this_method": true, "net_moment_μB_per_formula_unit": 0.0, "dimensions_of_bonding": 1, "is_polar": false, "nearest_neighbours_Å": {"As–Se": 2.41, "Mn–Se": 2.64}, "neighbours": {"Mn1 and Mn2": "6 Se at 2.64 to 2.69 Å [MnSe₆ octahedron, angles 86 to 94°]", "As1 and As2": "3 Se at 2.41 to 2.55 Å [AsSe₃ trigonal pyramid]", "Se1 and Se3": "1 As at 2.41 to 2.43 Å and 2 Mn at 2.67 to 2.69 Å", "Se2 and Se4": "2 As at 2.55 Å and 1 Mn at 2.64 to 2.69 Å"}, "shortest_distances_of_other_pairs_Å": {"Mn–Mn": 3.76}, "lowest_mixture_of_other_formulas": [{"formula": "As2Se3", "space_group": "P2_1/c", "share_of_atoms": 0.714, "formation_energy_eV_per_atom": -0.137, "structure_is_from": "the Materials Project"}, {"formula": "MnSe", "space_group": "P6_3/mmc", "share_of_atoms": 0.286, "formation_energy_eV_per_atom": -0.93, "structure_is_from": "the Materials Project"}], "energy_above_that_mixture_meV_per_atom": 19}, "structure": {"cell": {"a": 13.154, "b": 3.76, "c": 14.923, "beta": 115.92}, "sites": [["Mn", "2a", 0, 0, 0], ["Mn", "2d", 0, 0.5, 0.5], ["As", "4i", 0.1418, 0, 0.3822], ["As", "4i", 0.2386, 0, 0.8751], ["Se", "4i", 0.1598, 0, 0.5516], ["Se", "4i", 0.1706, 0, 0.1799], ["Se", "4i", 0.3831, 0, 0.0449], ["Se", "4i", 0.497, 0, 0.3188]], "relaxed_in": "r²SCAN+rVV10", "before_relaxation": {"source": "a guess, made by putting other elements into another crystal's structure, and relaxing or resizing it with learned potentials", "space_group": "C2/m", "cell": {"a": 13.102, "b": 3.8, "c": 15.388, "beta": 114.94}, "sites": [["Mn", "2a", 0, 0, 0], ["Mn", "2d", 0, 0.5, 0.5], ["As", "4i", 0.1379, 0, 0.385], ["As", "4i", 0.2457, 0, 0.8776], ["Se", "4i", 0.1574, 0, 0.5486], ["Se", "4i", 0.1659, 0, 0.1772], ["Se", "4i", 0.3833, 0, 0.0418], ["Se", "4i", 0.4959, 0, 0.3229]]}}, "notes_on_the_results": {"notes": ["Through its 6 Se, each Mn shares edges with 2 Mn and 4 As. Through its 3 Se, each As shares edges with 2 Mn, and corners with 2 As (As–Se–As 95°).", "The strongest bonds, judged by their lengths, form chains, and the shortest contact between those is As–Se at 3.01 Å.", "The relaxed crystal is itself among the listed phases, one built by analogy with a form of MnSb₂Se₄."]}, "run_times": {"relaxation_and_ground_state": ["The learned potential PET-OMat, first guess at the structure, which DFT may not use (14 atoms): 8 s on 4 vCPUs (AMD EPYC).", "r²SCAN+rVV10 single point, 17 runs (spin-polarised): from 8 s (14 atoms, 36 k-points) to 44 s (56 atoms, 24 k-points, light settings) on 16 vCPUs (AMD EPYC), summing to 5.5 min.", "r²SCAN+rVV10 relaxation, 3 runs (spin-polarised): from 25 s (14 atoms, 144 k-points, 2 steps) to 61 s (28 atoms, 72 k-points, 6 steps) on 16 vCPUs (AMD EPYC), summing to 2.1 min.", "r²SCAN+rVV10 single point with band energies, 3 runs (28 atoms, 72 k-points, spin-polarised): from 54 s (bands at 26 k-points) to 98 s (bands at 87 k-points) on 16 vCPUs, summing to 3.5 min.", "Together these used 3.0 vCPU-hours."]}}